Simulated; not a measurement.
{"formula": "La9AlSn2", "space_group": "P4/mmm", "property": "Bader charges", "method": {"name": "r²SCAN, with Bader's analysis of the density", "program": "our DFT code", "known_error": "In our tests on over 100 crystals, our DFT code's and VASP's mean charges of an element differed by 0.01 e in the median, and by about 0.3 e at most, in perchlorates, where our DFT code's match a calculation with all the electrons."}, "notes": ["Sites are numbered by element in the order of the structure's list, and are given only where an element's atoms differ by 0.05 e or more.", "A Bader charge is not an oxidation state: in a salt it's usually smaller, and in an alloy it also counts how the atoms share the space.", "Our own script averages the atoms' charges, and gives any maximum of the density on a bond between two like atoms of a non-metal or metalloid to those atoms.", "Electrons between the atoms, as in an electride, count as an atom's unless the density has a maximum there.", "The values leave out spin–orbit coupling."], "caution": "The crystal's structure or ground state is in some doubt; see the notes after the results.", "structure": {"cell": {"a": 5.032, "c": 15.082}, "sites": [["La", "1a", 0, 0, 0], ["La", "2e", 0, 0.5, 0.5], ["La", "2g", 0, 0, 0.3315], ["La", "4i", 0, 0.5, 0.1641], ["Al", "1c", 0.5, 0.5, 0], ["Sn", "2h", 0.5, 0.5, 0.332]], "relaxed_in": "r²SCAN", "starting_structure": "a calculated one from the Alexandria database"}, "values": {"mean_charges_e": {"La": 0.59, "Al": -1.67, "Sn": -1.83}, "charges_of_unlike_sites_e": {"La1": 0.52, "La2": 0.61, "La3": 0.62, "La4": 0.59}, "mean_basin_volumes_Å3": {"La": 29.0, "Al": 37.4, "Sn": 41.5}}, "ground_state": {"method": "r²SCAN", "program": "our DFT code", "energy_above_hull_meV_per_atom": 13, "magnetic_order": "ferromagnetic", "kind_of_order_is_decided_in_this_method": false}, "notes_on_the_results": {"notes": ["The remaining notes are on the crystal's structure and ground state.", "The magnetic order is undecided, since the lowest states are too close to rank with confidence. DFT often gives a metal weak moments that the real one lacks, so this one's may not be real."]}, "run_times": {"this_property": ["Our DFT code, r²SCAN single point with Bader charges (12 atoms, 256 k-points, spin-polarised): 55 s on 16 vCPUs (AMD EPYC)."]}}